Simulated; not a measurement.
{"material": "amorphous Zr₀.₉Ti₀.₁O₂ on Si", "family": "amorphous insulators on silicon, germanium and other cubic channels", "design": {"channel": "Si", "host": "Zr", "guest": "Ti", "share": 0.1, "nitrogen": 0}, "what": "one cell of amorphous Zr₀.₉Ti₀.₁O₂", "formula": "Ti3Zr30O66", "method": "Quenched from the melt with the learned potential PET-MAD, which also gave the vibrations, and relaxed with its cell in r²SCAN (our DFT code). The gap with vibrations is from one snapshot, so its difference from the gap at rest is noisy. A gap is at Γ. It passes over one filled level for every 20 anions, and up to as many empty ones that are spread over fewer than ten atoms. The optical permittivity is from r²SCAN in VASP.", "check_against_measurements": {"summary": "This method failed its check, against internal photoemission from one group on 12 channels and photoemission from seven groups on silicon. Between channels, a change in the insulator's conduction edge over the channel's valence edge was 0.68 eV off (root mean square), where 0.5 was allowed and predicting no change gives 0.70. A change of insulator was 0.69 eV off for electrons, against 0.64, and 0.87 for holes, against 0.92. Without silica, both were about twice as far off as predicting no change. Against internal photoemission, the conduction edges of insulators other than silica lay 0.5 eV too low on silicon, on average, and 0.5 eV too high on germanium. Barriers for holes were 0.7 eV too high on average, and Al₂O₃'s and HfO₂'s on silicon 0.9 to 2.3 eV too high. Nine of the alloy channels weren't compared, SiGe among them. The channel's gap, which the barrier for electrons subtracts, is unchecked, as are the density, the permittivity and the bonds.", "properties": {}}, "caveats": ["By our own rule, a cell is partly crystallised if its cations' strongest Bragg peak is over half a perfect crystal's. Glassy ones have 0.15 to 0.4 of it, and some lie between.", "The hybrid's gaps of these glasses can miss those of real films by about 2 eV either way. Silica's is 9.9 eV against a measured 8.9 (Afanas'ev and Stesmans, 2000)."], "quench_ps": 13.8, "partly_crystallised": false, "density_g_cm3": 5.086, "optical_permittivity_zz": 4.576, "gap_ev": {"r2scan": 4.008, "hse06": 5.218, "dielectric_dependent_pbe0": 5.678, "dielectric_dependent_pbe0_with_vibrations": 5.537}, "cations": {"Ti": {"anions_around": 6.0, "median_bond_angstrom": 1.928}, "Zr": {"anions_around": 6.5, "median_bond_angstrom": 2.13}}, "largest_force_left_ev_angstrom": 0.026, "structure_from_learned_potential": {"lattice_angstrom": [[10.867, 0.0, 0.0], [0.0, 10.867, 0.0], [0.0, 0.0, 10.867]], "sites_fractional": [["Ti", 0.538, 0.8831, 0.8479], ["O", 0.4531, 0.0194, 0.4403], ["O", 0.2179, 0.0514, 0.1254], ["O", 0.8992, 0.1229, 0.5108], ["Zr", 0.1985, 0.5069, 0.5989], ["Zr", 0.7593, 0.0723, 0.3876], ["Zr", 0.1149, 0.218, 0.044], ["Zr", 0.5065, 0.5865, 0.8368], ["O", 0.9474, 0.3434, 0.1989], ["O", 0.8407, 0.7294, 0.4832], ["O", 0.9272, 0.2541, 0.9716], ["Zr", 0.9711, 0.4066, 0.8376], ["O", 0.1735, 0.0471, 0.4194], ["O", 0.1768, 0.5096, 0.3056], ["O", 0.8963, 0.9474, 0.3459], ["Zr", 0.5352, 0.868, 0.3598], ["Zr", 0.0076, 0.4418, 0.3668], ["O", 0.798, 0.1154, 0.7613], ["Zr", 0.4384, 0.3455, 0.672], ["O", 0.572, 0.4343, 0.5621], ["O", 0.613, 0.6397, 0.6985], ["O", 0.117, 0.0782, 0.6409], ["O", 0.7426, 0.0813, 0.0382], ["O", 0.885, 0.5485, 0.9626], ["O", 0.7213, 0.3263, 0.047], ["Zr", 0.9802, 0.0584, 0.775], ["O", 0.6483, 0.9849, 0.2574], ["O", 0.8319, 0.3842, 0.4671], ["Zr", 0.2331, 0.7284, 0.8598], ["Zr", 0.7037, 0.7698, 0.6072], ["Ti", 0.4579, 0.5823, 0.5168], ["O", 0.2439, 0.3463, 0.694], ["O", 0.3083, 0.6519, 0.4721], ["O", 0.3517, 0.8589, 0.2986], ["Zr", 0.5721, 0.2417, 0.1476], ["Zr", 0.8737, 0.7421, 0.9186], ["O", 0.3408, 0.4175, 0.4945], ["Zr", 0.6886, 0.898, 0.0937], ["O", 0.0692, 0.7387, 0.9487], ["O", 0.3144, 0.5747, 0.9213], ["Zr", 0.211, 0.2085, 0.5492], ["O", 0.6981, 0.817, 0.9198], ["O", 0.0971, 0.7988, 0.2026], ["O", 0.9181, 0.5812, 0.2582], ["O", 0.5569, 0.7262, 0.4828], ["Zr", 0.6935, 0.224, 0.8782], ["Zr", 0.8349, 0.4705, 0.1227], ["O", 0.235, 0.3283, 0.1454], ["O", 0.0707, 0.799, 0.4396], ["O", 0.8507, 0.7993, 0.1207], ["O", 0.9704, 0.8999, 0.6549], ["O", 0.9829, 0.2592, 0.7177], ["Zr", 0.9324, 0.7663, 0.3027], ["O", 0.4462, 0.0161, 0.8025], ["O", 0.4399, 0.1079, 0.1665], ["Zr", 0.3143, 0.054, 0.2983], ["Zr", 0.3373, 0.3928, 0.2984], ["O", 0.2533, 0.8926, 0.9524], ["O", 0.0368, 0.5263, 0.7188], ["O", 0.6875, 0.484, 0.2362], ["O", 0.7417, 0.2135, 0.2579], ["O", 0.5951, 0.5891, 0.9979], ["O", 0.2899, 0.2164, 0.9405], ["O", 0.1237, 0.3869, 0.9455], ["O", 0.5997, 0.7612, 0.2095], ["O", 0.4685, 0.4006, 0.8513], ["Zr", 0.3744, 0.0585, 0.9877], ["O", 0.6693, 0.9402, 0.4902], ["Zr", 0.2352, 0.7033, 0.3025], ["Ti", 0.8538, 0.1869, 0.1142], ["O", 0.8478, 0.7105, 0.7357], ["Zr", 0.6465, 0.3845, 0.4003], ["O", 0.2832, 0.2285, 0.3632], ["Zr", 0.0851, 0.9202, 0.0378], ["O", 0.0993, 0.08, 0.915], ["O", 0.4971, 0.5208, 0.355], ["O", 0.9361, 0.9221, 0.9118], ["Zr", 0.5447, 0.0683, 0.6097], ["O", 0.6276, 0.9148, 0.7036], ["O", 0.1001, 0.3476, 0.496], ["Zr", 0.3181, 0.3953, 0.9822], ["O", 0.7816, 0.3676, 0.7813], ["O", 0.3532, 0.6271, 0.1871], ["O", 0.5167, 0.927, 0.0148], ["O", 0.4564, 0.4017, 0.1241], ["O", 0.6672, 0.1916, 0.5075], ["O", 0.5859, 0.2215, 0.7212], ["O", 0.4271, 0.7604, 0.8264], ["Zr", 0.9943, 0.7068, 0.6143], ["O", 0.174, 0.7086, 0.6871], ["O", 0.3888, 0.1769, 0.6032], ["Zr", 0.5342, 0.5902, 0.1697], ["O", 0.3841, 0.5465, 0.6753], ["O", 0.045, 0.5746, 0.4929], ["Zr", 0.8206, 0.2663, 0.6212], ["O", 0.5326, 0.1862, 0.9707], ["O", 0.5144, 0.2856, 0.3222], ["Zr", 0.0255, 0.9775, 0.4932], ["O", 0.9852, 0.0897, 0.1375]]}, "structure_after_r2scan": {"lattice_angstrom": [[10.906, -0.002, -0.274], [-0.002, 10.991, 0.16], [-0.274, 0.16, 10.73]], "sites_fractional": [["Ti", 0.5387, 0.8796, 0.8476], ["O", 0.4548, 0.0182, 0.4392], ["O", 0.2187, 0.0414, 0.1219], ["O", 0.8946, 0.1129, 0.5247], ["Zr", 0.2004, 0.5075, 0.5959], ["Zr", 0.7552, 0.0677, 0.3918], ["Zr", 0.1144, 0.2135, 0.0385], ["Zr", 0.5173, 0.5795, 0.8411], ["O", 0.9209, 0.3655, 0.2021], ["O", 0.8386, 0.7305, 0.4842], ["O", 0.9263, 0.2608, 0.977], ["Zr", 0.9646, 0.4116, 0.8358], ["O", 0.1776, 0.0481, 0.4241], ["O", 0.1727, 0.5091, 0.2955], ["O", 0.8929, 0.9507, 0.3437], ["Zr", 0.5332, 0.8656, 0.3548], ["Zr", 0.9994, 0.4508, 0.3621], ["O", 0.7994, 0.1122, 0.7683], ["Zr", 0.4433, 0.3431, 0.6717], ["O", 0.5737, 0.433, 0.5626], ["O", 0.623, 0.6371, 0.711], ["O", 0.1181, 0.0845, 0.6424], ["O", 0.7591, 0.0836, 0.0467], ["O", 0.8857, 0.5522, 0.958], ["O", 0.7156, 0.3299, 0.0464], ["Zr", 0.9786, 0.0549, 0.7678], ["O", 0.6416, 0.9858, 0.2552], ["O", 0.8292, 0.3807, 0.4691], ["Zr", 0.2415, 0.7215, 0.8608], ["Zr", 0.7038, 0.7672, 0.6084], ["Ti", 0.4561, 0.5776, 0.5134], ["O", 0.2522, 0.3486, 0.6979], ["O", 0.3042, 0.6472, 0.4703], ["O", 0.3486, 0.8602, 0.2995], ["Zr", 0.5665, 0.2454, 0.1483], ["Zr", 0.8746, 0.7444, 0.9212], ["O", 0.339, 0.4164, 0.4941], ["Zr", 0.6963, 0.9079, 0.0959], ["O", 0.0792, 0.7336, 0.9453], ["O", 0.325, 0.5671, 0.919], ["Zr", 0.21, 0.2127, 0.548], ["O", 0.7013, 0.8221, 0.9215], ["O", 0.0938, 0.7989, 0.2017], ["O", 0.9023, 0.5906, 0.2564], ["O", 0.5543, 0.7199, 0.4818], ["Zr", 0.6984, 0.2185, 0.8847], ["Zr", 0.8058, 0.489, 0.114], ["O", 0.237, 0.3237, 0.1362], ["O", 0.0686, 0.8051, 0.4449], ["O", 0.8499, 0.8, 0.1224], ["O", 0.985, 0.8961, 0.6575], ["O", 0.9807, 0.261, 0.7211], ["Zr", 0.9303, 0.7682, 0.307], ["O", 0.4468, 0.0127, 0.7975], ["O", 0.4359, 0.1107, 0.1671], ["Zr", 0.312, 0.0569, 0.3009], ["Zr", 0.3306, 0.391, 0.2927], ["O", 0.2607, 0.8903, 0.9438], ["O", 0.0296, 0.5265, 0.7097], ["O", 0.6754, 0.4833, 0.2436], ["O", 0.7339, 0.2142, 0.2632], ["O", 0.6181, 0.5813, 0.0102], ["O", 0.2908, 0.2078, 0.9348], ["O", 0.125, 0.3823, 0.9335], ["O", 0.5991, 0.7598, 0.212], ["O", 0.4784, 0.3962, 0.8533], ["Zr", 0.3789, 0.0547, 0.9859], ["O", 0.671, 0.932, 0.4885], ["Zr", 0.2344, 0.7012, 0.2953], ["Ti", 0.8602, 0.2065, 0.1285], ["O", 0.8524, 0.7184, 0.7358], ["Zr", 0.6425, 0.3801, 0.4023], ["O", 0.2769, 0.2297, 0.3616], ["Zr", 0.101, 0.9088, 0.03], ["O", 0.0922, 0.0771, 0.9171], ["O", 0.4851, 0.5192, 0.3497], ["O", 0.9427, 0.9167, 0.9115], ["Zr", 0.5409, 0.067, 0.6114], ["O", 0.6205, 0.9076, 0.7003], ["O", 0.0996, 0.355, 0.4951], ["Zr", 0.3172, 0.3861, 0.9682], ["O", 0.7789, 0.3631, 0.7801], ["O", 0.3483, 0.642, 0.1754], ["O", 0.5226, 0.9261, 0.0151], ["O", 0.4514, 0.4066, 0.1183], ["O", 0.6644, 0.1867, 0.5084], ["O", 0.5872, 0.2163, 0.7234], ["O", 0.4342, 0.7517, 0.8338], ["Zr", 0.9966, 0.706, 0.614], ["O", 0.1819, 0.6958, 0.6865], ["O", 0.3885, 0.1782, 0.6005], ["Zr", 0.5269, 0.5943, 0.1709], ["O", 0.3943, 0.5439, 0.6739], ["O", 0.0465, 0.5835, 0.4821], ["Zr", 0.8173, 0.263, 0.6243], ["O", 0.538, 0.1783, 0.9728], ["O", 0.5072, 0.2854, 0.3219], ["Zr", 0.0299, 0.98, 0.4935], ["O", 0.001, 0.1343, 0.1723]]}, "run_times": ["r²SCAN and HSE06 on the channel's crystal in our DFT code (8 atoms): 26 s on 16 vCPUs (Intel Xeon).", "melt, quench and vibrations of the glass with PET-MAD, 6 runs (99 atoms): 1,673 to 2,534 s each on 4 vCPUs (AMD EPYC, Intel Xeon).", "r²SCAN relaxation of the glass in our DFT code, 6 runs (99 atoms): 88 to 442 s each on 16 vCPUs (AMD EPYC, Intel Xeon).", "levels of the glass in our DFT code, once with HSE06 and twice with dielectric-dependent PBE0, 6 runs (99 atoms): 208 to 513 s each on 16 vCPUs (AMD EPYC, Intel Xeon).", "melt and quench of the insulator on the channel with PET-MAD, 10 runs (215 atoms): 408 to 1,411 s each on 16 vCPUs (AMD EPYC, Intel Xeon).", "r²SCAN relaxation of the stack in our DFT code, 10 runs (215 atoms): 114 to 451 s each on 16 vCPUs (AMD EPYC, Intel Xeon)."]}